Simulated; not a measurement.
{"formula": "K2NaUBr8", "space_group": "P2/m", "property": "effective masses", "method": {"name": "r²SCAN+U without spin–orbit coupling or phonons, as the bare bands' conductivity masses, averaged over each edge's carriers at 300 K", "program": "The DFT code and BoltzTraP2 26.3.1"}, "notes": ["A carrier's mass is the harmonic mean over directions.", "The distance to the next band is the least at one k-point, among the states within 0.1 eV of the edge.", "A density-of-states mass is that of one band with both spins which would hold as many carriers.", "The moments are held in their order, which a real crystal may have lost at 300 K. Another order, even of nearly the same energy, can halve or double a heavy mass.", "Values are capped at 50 mₑ. A heavier mass is only rough, and the interpolation's noise can make it far too light.", "These masses can depend strongly on the U, and with the same U two codes differed by a quarter in one of our tests. Real carriers in such a crystal may hop as small polarons, which are left out.", "In reality an actinide's 5f bands are much changed by spin–orbit coupling and by correlation, which are left out, so the figures for any edge that is made of them are only a rough guide.", "Coordinates of k are in the reciprocal axes of the conventional cell.", "The remaining notes are on the crystal's structure and ground state.", "The ground state's moments on uranium are the spins alone, without the orbital moments that spin–orbit coupling brings. The real moments on uranium, and their order, may be quite different, or they may vanish.", "In our tests on UO₂, CeO₂ and CeF₃, the gap in r²SCAN+U was about 1 to 3 eV too narrow (against the measured gaps in Chen and Kaltsoyannis, J. Phys. Chem. C 126, 11426, 2022; Lukens et al., Chemical Science, 2023; and Itoh et al., Journal of Luminescence, 2009).", "With spin–orbit coupling a gap in r²SCAN+U is usually too narrow, so it needn't be nearer the real one than the gap without.", "r²SCAN+U can choose the wrong magnetic order, or give one to a crystal that really has none."], "caution": "Some of these results are doubtful; see the notes after them.", "structure": {"cell": {"a": 6.6, "b": 9.49, "c": 7.597, "beta": 92.62}, "sites": [["K", "2i", 0, 0.2313, 0], ["Na", "1g", 0.5, 0, 0.5], ["U", "1h", 0.5, 0.5, 0.5], ["Br", "2m", 0.2248, 0, 0.2234], ["Br", "2n", 0.2697, 0.5, 0.1936], ["Br", "4o", 0.2651, 0.2973, 0.6304]], "relaxed_in": "r²SCAN+U (U = 1 eV on uranium)", "starting_structure": "a calculated one from the Alexandria database"}, "values": {"electron_mass_mₑ": 11, "electron_masses_by_direction_mₑ": {"at 4° from [101]": 4.3, "at 4° from [10−1]": 36, "along b": "over 50"}, "electron_density_of_states_mass_mₑ": 7.9, "effective_density_of_conduction_states_at_300_K_per_cm3": 5.5e+20, "conduction_bottom_at": "zone-boundary point k = (0.5, 0, 0)", "distance_to_the_next_conduction_band_of_its_spin_eV": 0.0, "distance_to_the_conduction_bottom_of_the_other_spin_eV": 0.65, "hole_mass_mₑ": 8.6, "hole_masses_by_direction_mₑ": {"at 2° from [10−1]": 3.2, "at 6° from [101]": 30, "along b": "over 50"}, "hole_density_of_states_mass_mₑ": 9.2, "effective_density_of_valence_states_at_300_K_per_cm3": 7e+20, "valence_top_at": "zone-boundary point k = (0.5, 0.5, −0.5)", "distance_to_the_next_valence_band_of_its_spin_eV": 0.09, "distance_to_the_valence_top_of_the_other_spin_eV": 0.01}, "ground_state": {"method": "r²SCAN+U", "program": "dft", "energy_above_hull_meV_per_atom": 82, "magnetic_order": "ferromagnetic", "kind_of_order_is_decided_in_this_method": false}, "notes_on_the_results": {"notes": ["Electrons, whose edge lies at the zone-boundary point k = (0.5, 0, 0): 4.28 mₑ at 4° from [101], 36.0 at 4° from [10−1] and 91 along b, with a harmonic mean of 11.0. Their density-of-states mass, that of one band with both spins which would hold as many carriers as all their valleys do, is 7.86 mₑ. At the edge's own wavevector, the next band of its spin lies 0.10 eV higher. Among the states within 0.1 eV of the edge, that vertical distance falls to zero. The other spin's edge lies about 0.65 eV higher.", "Holes, whose edge lies at the zone-boundary point k = (0.5, 0.5, −0.5): 3.18 mₑ at 2° from [10−1], 30.1 at 6° from [101] and 310 along b, with a harmonic mean of 8.56. Their density-of-states mass, that of one band with both spins which would hold as many carriers as all their valleys do, is 9.18 mₑ. At the edge's own wavevector, the next band of its spin lies 0.30 eV lower. Among the states within 0.1 eV of the edge, that vertical distance falls to about 0.09 eV. The other spin's edge lies about 0.01 eV lower.", "The gap of these bands, 0.77 eV, is well under HSE06's, 1.71, so their edges may be other states than the real ones, or have other shapes.", "The remaining notes are on the crystal's structure and ground state.", "The magnetic order is undecided, since the lowest states are too close to rank with confidence."], "on_the_method": {"known_error": "We have no test on magnets or on bands as narrow as its electrons' and holes', whose masses depend strongly on the functional and the U, and whose real carriers often hop as small polarons."}}, "run_times": {"this_property": ["r²SCAN+U single point with band energies, 5 runs (12 atoms, 90 k-points, spin-polarised): from 34 s (bands at 42 k-points) to 2.2 min (bands at 320 k-points) on 16 vCPUs (Intel Xeon), summing to 7.0 min.", "BoltzTraP2, band interpolation and Boltzmann transport (12 atoms, 13 bands, 340 irreducible k-points): 9 s on 4 vCPUs (AMD EPYC).", "Together these used 1.9 vCPU-hours."]}}